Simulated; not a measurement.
{"formula": "MnB", "space_group": "Pnma", "property": "relaxed structure and ground state", "method": {"name": "r²SCAN", "program": "ABINIT 10.8.3", "in_general": "The crystal is relaxed with density functional theory in ABINIT, a plane-wave PAW code, using r²SCAN, a meta-GGA functional, with spin. DFT starts from a learned potential's guess (PET-MAD or PET-OMat) where that lies near the starting structure, and from the starting structure too where the guess goes far. A few collinear magnetic orders are tried wherever a moment survives, and the relaxation keeps the starting symmetry unless such an order lowers it. All this is at 0 K, for perfectly ordered crystals, without zero-point energy, spin–orbit coupling, a Hubbard U or long-range dispersion forces. ABINIT's PAW files are the JTH set, which was made with PBE.", "caveats": ["In our tests r²SCAN made most magnetic metals' net moments too large, a few by over half. A weak moment can be several times too large, and even a large one may not be real."]}, "notes": ["In our tests r²SCAN made most magnetic metals' net moments too large, a few by over half. A weak moment can be several times too large, and even a large one may not be real."], "structure": {"cell": {"a": 5.491, "b": 2.96, "c": 4.112}, "sites": [["Mn", "4c", 0.1748, 0.25, 0.1224], ["B", "4c", 0.034, 0.25, 0.6161]], "relaxed_in": "r²SCAN", "starting_structure": "a measured one from the Crystallography Open Database", "before_relaxation": {"space_group": "Pnma", "cell": {"a": 5.563, "b": 2.977, "c": 4.147}, "sites": [["Mn", "4c", 0.1759, 0.25, 0.1208], ["B", "4c", 0.0341, 0.25, 0.6128]]}}, "values": {"volume_Å3_per_atom": 8.35, "density_g_per_cm3": 6.53, "formation_energy_eV_per_atom": -0.459, "band_gap_eV": 0.0, "magnetic_order": "ferromagnetic", "net_spin_moment_μB_per_formula_unit": 2.09, "largest_atomic_spin_moment_μB": 2.16}, "measured": ["Measured at 300 K: a = 5.563 Å, b = 2.977 Å and c = 4.147 Å (Bocarsly et al., Chemistry of Materials, 2019; COD 4003013). The relaxed volume is 2.7% smaller. In the measured cell, the relaxed fractional coordinates put every atom within 0.02 Å of its measured place."], "notes_on_the_results": {"notes": ["Relaxed MnB: space group Pnma, 8 atoms in the primitive cell, 8.35 Å³ per atom, 6.53 g/cm³", "Neighbours: Mn has 7 B at 2.16 to 2.22 Å and 10 Mn at 2.62 to 2.96 Å. B has 2 B at 1.80 Å (111° apart) and 7 Mn at 2.16 to 2.22 Å.", "Formation energy: −0.459 eV per atom, from antiferromagnetic δ-Mn (space group Im-3m, lower in r²SCAN than its usual form) and α-rhombohedral B (space group R-3m).", "Magnetism: ferromagnetic, with a net moment of 2.09 μB per formula unit (μ₀M = 1.456 T). The moments within atomic spheres, whose radii are about 0.4 of each atom's shortest bond and so grow with it, are Mn 2.16, B −0.11 μB.", "This is the lowest state found from 18 collinear starts. On the structure relaxed from parallel spins, rougher runs with fewer k-points give the states these energies in meV per Mn, by the share of Mn–Mn pairs that are opposed: parallel, 0; none at 2.62 Å, half at 2.66 Å and half at 2.94 Å, +131; half at 2.62 Å, half at 2.66 Å and none at 2.94 Å, +146; half at 2.62 Å, half at 2.66 Å and half at 2.94 Å, +212; all at 2.62 Å, none at 2.66 Å and all at 2.94 Å, +212. With each relaxed and with the full k-points, the best other state lies 113 meV per Mn higher. The list leaves out further states, from +241 up.", "Band gap (r²SCAN): none, so it is a metal. Its electrons could fill whole bands, but these overlap the next by at least 1.01 eV. The density of states at the Fermi level, averaged over about 0.1 eV, is 0.19 per eV per atom. Its spin polarisation is 26%, in favour of the minority spin."]}, "run_times": {"this_calculation": ["ABINIT, r²SCAN single point, 27 runs: from 96 s (8 atoms, 360 k-points, light settings) to 3.0 h (16 atoms, 192 k-points, spin-polarised, light settings) on 16 vCPUs, summing to 12 h.", "The learned potential PET-OMat, finite-difference Hessian to precondition DFT's relaxation, 3 runs: from 11 s (8 atoms) to 12 s (16 atoms) on 4 vCPUs (AMD EPYC), summing to 35 s.", "ABINIT, r²SCAN relaxation, 3 runs (spin-polarised): from 5.7 min (8 atoms, 280 k-points, 3 steps) to 78 min (16 atoms, 144 k-points, 4 steps) on 16 vCPUs, summing to 2.1 h.", "ABINIT, r²SCAN single point with band energies (8 atoms, 660 k-points, bands at 290 k-points, spin-polarised): 9.4 min on 16 vCPUs (AMD EPYC).", "Together these used 232 vCPU-hours."]}}